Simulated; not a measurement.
{"film": "amorphous In–Ga–Zn oxide (In:Ga:Zn = 2:3:1)", "defect": "an oxygen vacancy", "method": "Plane-wave PAW DFT in VASP 6.6.1, with the potentials In_d, Ga_d_GW, Zn, O and H, at 450 eV, in a periodic amorphous cell of about 72 metal atoms, made self-consistent at the one k-point (¼, ¼, ¼). Each run begins with a rough one in PBEsol, which in a charged cell gives a BRMIX warning, as it starts from neutral atoms. Every run is a single point at a structure that r²SCAN relaxed in our DFT code, in a cell that a learned potential had quenched. A defect's structure is a minimum from a search about one site. It needn't be the lowest there, nor its charge the stable one. The cell has one defect for about 100 O, and a uniform background cancels any charge. Its O are matched to the perfect film's by the least movement, which also names any vacant site, and a distance from the defect is from the nearest of that site and its H. The O K edge is the absorption of X-rays by one O's 1s electron, in the dipole approximation, as the mean of three polarisations. The cell is made self-consistent, without spin, with a whole 1s electron or half of one taken from that O and from the cell, in the meta-GGA r²SCAN or LAK. With that density held, the empty levels are found at four special k-points. A line's energy is its level, plus the cost in total energy of the whole hole in the same functional, plus one constant for each method, which puts crystalline ZnO's highest peak at 537.6 eV, the median of seven published spectra, which span 1.1 eV. Lines are Gaussians, 1 eV wide at half height, and there are no vibrations or excitations of a second electron. Everything is for 528 to 548 eV. The edge is where the cross-section first reaches 0.25 Mb, the mean energy is weighted by it, and a peak is a maximum that stands out by 3% of the highest. An initial-state shift is the depth of r²SCAN's 1s level with no hole, less the mean in the perfect cell. For that, the levels of the half of the atoms that lie furthest from the defect are aligned with the perfect cell's. The O is the hydroxyl's, or at a vacancy the one within 4 Å whose level the vacancy changes most, up or down. It's compared with the O at the same site of the perfect film. A film's spectrum would be the mean over all its O. The initial-state shifts aren't corrected for the charged defect's periodic images or background. In, Ga and Zn count as bonded to O within 2.65, 2.35 and 2.5 Å, and to H within 2.45, 2.2 and 2.25, and H to O within 1.3.", "film's_making": "The film is modelled by 8 cubic, periodic and stoichiometric cells of 174 atoms, with no surface and no hydrogen of their own. A learned potential cooled each from a melt, at 10 K/ps from 1,900 to 700 K, at no pressure. r²SCAN relaxed the cells to zero pressure, though a cube keeps a shear stress of about 1 GPa, and aged them: it put a vacancy (neutral, and +2) or a proton at each O, or a hydride beside each metal atom, relaxed, undid that and relaxed again, and kept any form that was over 0.04 eV lower with no O–O or metal–metal bond. A wider search can still find lower ones. A sputtered or ALD film isn't made so, and its structure may differ.", "known_errors": "At three sites in r²SCAN with a whole hole, a 3×3×3 mesh in place of the four k-points changed the cross-section by 1% on average, and moved the edge and peaks by at most 0.1 eV, though a faint peak can come or go. No larger cell was tried, and no second code has repeated a spectrum.", "lab_check": "Six measured peaks of crystalline β-Ga₂O₃, In₂O₃ and Mg(OH)₂ were compared with our nearest ones. On the scale that we had fixed beforehand, from the highest peaks of ZnO and MgO, r²SCAN's with a whole hole were 1.0 eV off on average, or 30% of the peaks' spacing, which misses our bar of 15%. That matched different peaks of MgO, so after seeing the spectra we set the scale here on ZnO alone. On it the miss is 0.5 eV (15%) with a whole hole in either functional, which is no fresh test. Half a hole does as well on the oxides, but gives no separate first peak in the hydroxide. The heights weren't checked, and we found no measured spectrum of a film like these or of a defect.", "series": "O K edges: oxygen vacancies in amorphous In–Ga–Zn oxide (In:Ga:Zn = 2:3:1)", "cell": {"name": "cell 3, site 127", "atoms_with_no_defect": "In24 Ga36 Zn12 O102", "side_Å": 12.95, "film's_density_g/cm³": 5.81}, "charge": "+2", "metals_about_the_vacant_site_in_the_perfect_film": "InGa2Zn", "atoms_within_4_Å_of_the_defect_or_described_below,_by_their_numbers_in_this_cell,_xyz_in_Å": "the vacant site: 0.00 0.00 0.00; O 158: -1.86 -0.59 0.35; Zn 67: -0.72 -1.02 1.86; Ga 44: -1.71 -0.36 -1.45; Ga 37: -0.16 2.01 1.18; O 87: -0.15 -0.68 -2.39; In 4: 1.54 -1.39 -1.47; O 126: -0.32 0.79 2.51; O 92: -1.60 2.16 0.01; O 86: 0.27 -2.81 -0.52; O 75: 1.49 2.54 0.42; O 153: 2.51 0.51 -1.58; O 74: 0.84 -2.07 2.24; O 166: 0.37 2.23 -2.35; Ga 29: 1.94 2.28 -1.43; O 171: -2.17 1.15 -2.43; O 103: 2.77 -2.09 0.10; Ga 50: -1.28 2.79 -1.81; Ga 24: 1.38 -3.28 0.91; O 143: -2.86 -1.75 -1.80; O 119: -2.13 -2.19 2.56", "about_this_form": ["A wider search in r²SCAN has since found a lower form at this site and charge.", "The film doesn't go back once this defect is undone, so its changes include a lasting rearrangement."], "O": "atom 92", "is": "the most changed O within 4 Å", "neighbours_(and_how_many_O_each_metal_has)": "Ga at 1.87 Å (4 O), Ga at 1.93 Å (4 O), Ga at 1.94 Å (5 O)", "from_the_defect_Å": 2.69, "in_the_perfect_film": "Ga at 1.87 Å (5 O), Ga at 1.92 Å (5 O), Ga at 2.06 Å (5 O), Ga at 2.14 Å (5 O)", "moved_from_there_Å": 0.29, "initial-state_shift_in_r²SCAN_eV": 0.76, "of_which_the_change_from_the_perfect_film_eV": 0.6, "absorption_in_the_perfect_film": {"cross-section_in_Mb_at_every_0.5_eV_from_528_eV": {"r²SCAN, whole hole": "0.00 0.00 0.00 0.00 0.00 0.00 0.00 0.01 0.03 0.06 0.15 0.31 0.54 0.83 1.17 1.26 1.00 0.87 0.83 0.85 0.97 0.98 0.88 0.80 0.72 0.72 0.87 0.92 0.72 0.55 0.44 0.39 0.34 0.28 0.26 0.26 0.28 0.28 0.26 0.27 0.27", "r²SCAN, half a hole": "0.00 0.00 0.00 0.00 0.00 0.00 0.01 0.02 0.04 0.09 0.16 0.26 0.40 0.66 0.97 1.09 0.97 0.85 0.81 0.94 1.17 1.22 1.08 0.97 0.85 0.85 1.08 1.20 1.06 0.88 0.70 0.56 0.44 0.37 0.34 0.35 0.34 0.32 0.32 0.31 0.29", "LAK, whole hole": "0.00 0.00 0.00 0.00 0.00 0.00 0.00 0.01 0.03 0.07 0.15 0.30 0.51 0.77 1.11 1.22 0.99 0.87 0.82 0.82 0.91 0.89 0.81 0.75 0.69 0.69 0.81 0.87 0.72 0.56 0.46 0.41 0.35 0.28 0.26 0.27 0.29 0.27 0.26 0.26 0.26"}, "peaks_in_eV_(and_Mb)": {"r²SCAN, whole hole": "535.3 (1.29), 538.2 (1.00), 541.3 (0.93)", "r²SCAN, half a hole": "535.4 (1.09), 538.3 (1.23), 541.4 (1.20)", "LAK, whole hole": "535.3 (1.24), 538.2 (0.92), 541.4 (0.88)"}, "edge_eV": {"r²SCAN, whole hole": 533.35, "r²SCAN, half a hole": 533.46, "LAK, whole hole": 533.35}, "mean_energy_eV": {"r²SCAN, whole hole": 539.09, "r²SCAN, half a hole": 539.6, "LAK, whole hole": 539.14}}, "absorption_with_the_defect": {"cross-section_in_Mb_at_every_0.5_eV_from_528_eV": {"r²SCAN, whole hole": "0.00 0.00 0.00 0.00 0.00 0.00 0.00 0.02 0.08 0.18 0.35 0.56 0.75 1.00 1.24 1.24 0.99 0.83 0.76 0.71 0.78 0.96 1.00 0.84 0.67 0.60 0.54 0.43 0.35 0.30 0.27 0.29 0.34 0.39 0.38 0.37 0.39 0.39 0.37 0.36 0.36", "r²SCAN, half a hole": "0.00 0.00 0.00 0.00 0.00 0.00 0.01 0.03 0.09 0.19 0.32 0.41 0.56 0.79 1.07 1.25 1.14 0.97 0.82 0.75 0.90 1.20 1.34 1.19 0.97 0.87 0.74 0.60 0.47 0.39 0.37 0.39 0.43 0.43 0.43 0.46 0.47 0.44 0.41 0.41 0.43", "LAK, whole hole": "0.00 0.00 0.00 0.00 0.00 0.00 0.00 0.04 0.11 0.21 0.36 0.56 0.71 0.93 1.17 1.19 0.99 0.82 0.73 0.68 0.76 0.91 0.92 0.76 0.63 0.60 0.55 0.44 0.36 0.31 0.28 0.30 0.34 0.38 0.37 0.37 0.39 0.39 0.36 0.34 0.35"}, "peaks_in_eV_(and_Mb)": {"r²SCAN, whole hole": "535.2 (1.28), 538.8 (1.02)", "r²SCAN, half a hole": "535.5 (1.25), 539.0 (1.34), 545.8 (0.48)", "LAK, whole hole": "535.3 (1.21), 538.7 (0.94), 546.2 (0.39)"}, "edge_eV": {"r²SCAN, whole hole": 532.74, "r²SCAN, half a hole": 532.71, "LAK, whole hole": 532.66}, "mean_energy_eV": {"r²SCAN, whole hole": 538.85, "r²SCAN, half a hole": 539.28, "LAK, whole hole": 538.85}}, "change_from_the_perfect_film_eV": {"edge": {"r²SCAN, whole hole": -0.62, "r²SCAN, half a hole": -0.75, "LAK, whole hole": -0.69}, "mean energy": {"r²SCAN, whole hole": -0.25, "r²SCAN, half a hole": -0.32, "LAK, whole hole": -0.29}}, "run_times": ["r²SCAN ground state, with core levels and field gradients, in VASP, 2 runs (173 to 174 atoms): 784 to 834 s each on 16 vCPUs (AMD EPYC).", "r²SCAN single point with a core hole, and its absorption at that density, in VASP, 2 runs (173 to 174 atoms): 1,964 to 2,954 s each on 16 vCPUs (Intel Xeon).", "r²SCAN single point with half a core hole, and its absorption at that density, in VASP, 2 runs (173 to 174 atoms): 2,868 to 2,966 s each on 16 vCPUs (AMD EPYC, Intel Xeon).", "LAK single point with a core hole, and its absorption at that density, in VASP, 2 runs (173 to 174 atoms): 1,557 to 2,212 s each on 16 vCPUs (AMD EPYC).", "LAK ground state, with core levels and field gradients, in VASP, 2 runs (173 to 174 atoms): 747 to 839 s each on 16 vCPUs (AMD EPYC)."]}